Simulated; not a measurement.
{"formula": "LaCuPb", "space_group": "P6_3/mmc", "property": "phonon-limited electrical resistivity", "method": {"name": "An attempt at harmonic phonons and their coupling to the electrons by linear response in r²SCAN, without spin–orbit coupling", "program": "dft", "known_error": "In our tests, several metals that have been made had an imaginary phonon in PBEsol, and of the 48 that didn't, three had one in r²SCAN."}, "notes": ["The remaining notes are on the crystal's structure and ground state.", "A real form can lie above another if it is made at high pressure or temperature. DFT can also misrank two forms, as r²SCAN puts rutile above anatase, and hcp Co above bcc."], "values": {"resistivity_300K_microohm_cm": null}, "structure": {"cell": {"a": 4.641, "c": 8.328}, "sites": [["La", "2a", 0, 0, 0], ["Cu", "2c", "1/3", "2/3", 0.25], ["Pb", "2d", "1/3", "2/3", 0.75]], "relaxed_in": "r²SCAN", "starting_structure": "a calculated one from the Materials Project"}, "ground_state": {"method": "r²SCAN", "program": "dft", "energy_above_hull_meV_per_atom": 33, "magnetic_order": "none"}, "notes_on_the_results": {"notes": ["No value is given. In r²SCAN it has an imaginary harmonic phonon, of 5.9i meV at Γ. The crystal may distort, or be held by its atoms' own motion, or the functional may be wrong. In that phonon, Cu has 88% of the atoms' mean square displacement and Pb 11%. That displacement is 100% along c. Of the mean square motion between Cu and its nearest neighbours (Pb), nearly all is across the bonds. Spin–orbit coupling is left out, which may matter with Pb.", "The remaining notes are on the crystal's structure and ground state.", "The crystal lies 33 meV per atom above another structure of this formula, one from Alexandria in space group F-43m.", "Spin–orbit coupling takes the ground state's density of states at the Fermi level from 0.16 to 0.19 per eV per atom."]}, "run_times": {"this_property": ["r²SCAN single point, 2 runs (6 atoms): 10 s (75 k-points) and 17 s (726 k-points) on 4 vCPUs (Intel Xeon).", "r²SCAN relaxation (6 atoms, 320 k-points, 2 steps): 13 s on 4 vCPUs (Intel Xeon).", "r²SCAN DFPT electron–phonon coupling with its ground state, Boltzmann resistivity and Eliashberg equations, stopped early after an imaginary phonon (6 atoms, 144 k-points, 18-point q-mesh): 82 s on 16 vCPUs (Intel Xeon).", "Together these used 25 vCPU-minutes."]}}